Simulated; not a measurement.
{"material": "amorphous Si₈₃Zn₁₇ oxide", "family": "silicate glasses and oxynitrides", "design": {"base": "Si", "second": "Zn", "second_percent": 17, "third": null, "third_percent": 0, "fourth": null, "fourth_percent": 0, "nitrogen": 0}, "nominal_atomic_percent": {"O": 64.66, "Si": 29.33, "Zn": 6.01}, "method": "One cell of this glass, which learned potentials quenched from the melt and DFT then relaxed. One cell's values scatter about the glass's. Springs kept the hot anions from pairing. So fast a quench leaves more disorder than a real glass has, and the composition may really crystallise or unmix. VASP then calculated the cells in r²SCAN+rVV10 at one k-point, without spin. A learned potential proposes how the ions follow a strain or a field, and directions in which it slides are pinned. That can leave one cell's modulus a fifth too high. The moduli are Voigt's averages, an upper bound. Neighbours are counted within 1.32 times the cation's usual distance to its three nearest anions, and their means are over the cations. The mean bond length averages each kind of bond's median. The formation energy is from the elements' crystals and molecules, with no correction. The electrons' responses are plain r²SCAN's. The spectrum is of independent electrons on a finer mesh, with the empty bands raised by HSE06's shift. Tauc's line is fitted where α is 30,000 to 200,000 per cm, and no gap is given where it ends well below the cells' lowest transitions. The index is at 633 nm, from ε∞ in a finite field, with that spectrum's dispersion.", "check_against_measurements": {"summary": "Against measurements on dense films and bulk glasses of oxides and oxynitrides, this method's mean error, and its root-mean-square error in a change, were: density 1% low and 5% (45 cases); Young's modulus 18% low and 21% (29 cases); index 1% high and 3% (34 cases); dielectric constant κ 3% low and 37% (76 cases); Tauc gap 13% low and 23% (31 cases, and 1 with no value). Over amorphous materials of all sorts, they were 1% high and 2% for 50 bond lengths, and 1% high and 13% for 53 coordination numbers. No formation energy or thermal conductivity was compared.", "properties": {"density": {"bar": "met", "least_change_taken_as_resolved": "12%"}, "Young's modulus": {"bar": "missed, with an error in a change of 21% (23% among films), against a bar of 11% and 64% for predicting no change", "least_change_taken_as_resolved": "26%"}, "refractive index": {"bar": "missed, with an error in a change of 4.1% among films, against a bar of 3.5% and 19% for predicting no change", "least_change_taken_as_resolved": "7%"}, "dielectric constant κ": {"bar": "missed, with an error in a change of 37% (45% among films), against a bar of 15% and 90% for predicting no change", "least_change_taken_as_resolved": "57%"}, "Tauc gap": {"bar": "missed, with an error in a change of 23%, against a bar of 9% and 39% for predicting no change", "least_change_taken_as_resolved": "26%"}, "mean bond length": {"bar": "missed, with an error in a change of 2.7% among films, against a bar of 2% and 22% for predicting no change", "least_change_taken_as_resolved": "4%"}, "mean coordination number": {"bar": "missed, with an error in a change of 13% (15% among films), against a bar of 10% and 69% for predicting no change", "least_change_taken_as_resolved": "17%"}}}, "atoms_in_the_cell": {"O": 64, "Si": 29, "Zn": 6}, "density_g_per_cm3": 2.468, "youngs_modulus_gpa": 62.057, "mean_coordination": 4.029, "mean_bond_length_angstrom": 1.689, "formation_energy_ev_per_atom": -2.772, "bulk_modulus_gpa": 30.549, "shear_modulus_gpa": 26.716, "failures": [], "structure_from_the_learned_potential": {"cubic_cell_side_angstrom": 11.507, "positions_angstrom": {"O": [[2.335, 3.825, 2.067], [6.662, 4.606, 6.881], [2.909, 11.252, 4.263], [6.839, 11.187, 1.456], [6.108, 1.365, 8.173], [4.37, 7.104, 5.311], [4.417, 1.61, 10.164], [2.429, 5.419, 5.197], [8.704, 10.352, 10.183], [1.471, 11.196, 2.112], [8.796, 6.958, 5.653], [8.892, 8.509, 3.379], [0.354, 5.092, 1.049], [10.24, 6.625, 7.875], [2.56, 7.31, 7.058], [9.364, 9.058, 0.877], [7.19, 2.052, 2.506], [11.084, 1.842, 7.368], [6.678, 11.302, 6.233], [4.912, 6.152, 8.014], [4.635, 7.138, 2.73], [8.268, 9.456, 5.67], [1.366, 1.786, 3.586], [4.04, 10.519, 2.014], [0.277, 11.04, 4.619], [0.66, 6.311, 3.229], [1.607, 3.16, 6.128], [10.28, 4.418, 3.125], [8.559, 2.703, 6.971], [2.595, 5.707, 9.061], [2.016, 8.055, 4.522], [2.056, 1.387, 7.931], [8.0, 11.443, 3.912], [6.715, 7.611, 4.341], [0.41, 8.437, 9.053], [11.397, 8.733, 2.711], [2.013, 10.353, 6.949], [9.579, 7.758, 10.125], [3.48, 3.137, 4.272], [11.267, 7.896, 5.813], [10.578, 5.208, 5.653], [0.115, 5.929, 9.911], [0.89, 3.73, 8.575], [3.044, 5.98, 0.837], [2.896, 11.376, 11.343], [4.865, 9.394, 4.194], [3.488, 10.969, 8.845], [6.263, 2.326, 5.73], [3.765, 8.192, 9.131], [10.283, 2.619, 5.026], [4.507, 8.253, 0.439], [4.056, 3.991, 6.751], [3.384, 1.511, 1.956], [1.914, 4.113, 10.9], [9.305, 0.332, 6.158], [7.084, 8.486, 11.076], [8.204, 4.125, 4.811], [9.952, 6.691, 1.838], [5.405, 10.663, 10.572], [2.291, 8.125, 1.972], [5.44, 3.776, 9.048], [4.185, 0.63, 6.562], [5.467, 0.381, 3.696], [6.98, 1.971, 10.492]], "Si": [[8.182, 8.125, 4.762], [5.726, 2.25, 9.456], [11.026, 5.594, 2.317], [5.256, 4.619, 7.65], [2.651, 2.566, 2.985], [9.848, 4.144, 4.662], [5.762, 1.045, 6.611], [8.688, 8.896, 10.885], [2.903, 0.105, 7.445], [1.017, 2.55, 7.501], [10.29, 6.725, 6.268], [3.634, 7.367, 1.454], [8.086, 11.029, 5.474], [1.383, 0.154, 3.708], [2.772, 6.963, 5.483], [9.825, 1.845, 6.374], [2.916, 3.921, 5.583], [7.425, 3.447, 6.057], [4.306, 10.776, 3.629], [1.307, 4.89, 9.603], [5.161, 7.804, 4.106], [3.473, 6.819, 8.342], [1.176, 7.836, 3.107], [4.068, 0.023, 10.241], [2.888, 0.036, 1.427], [6.891, 0.498, 2.877], [9.909, 8.284, 2.166], [1.932, 4.783, 0.856], [10.868, 7.252, 9.244]], "Zn": [[2.01, 9.117, 8.483], [5.365, 8.436, 10.169], [7.058, 2.168, 0.767], [0.508, 9.595, 5.775], [7.26, 11.38, 10.558], [5.834, 9.634, 0.933]]}}, "structure_relaxed_by_dft": {"cubic_cell_side_angstrom": 11.45, "positions_angstrom": {"O": [[2.242, 3.817, 2.014], [6.698, 4.561, 6.9], [2.848, 11.157, 4.321], [6.76, 11.21, 1.62], [6.087, 1.246, 8.257], [4.387, 6.985, 5.295], [4.306, 1.608, 10.134], [2.351, 5.434, 5.235], [8.655, 10.319, 9.915], [1.445, 11.137, 2.152], [8.97, 6.86, 5.234], [8.749, 8.689, 3.204], [0.321, 5.199, 1.021], [10.067, 6.648, 7.713], [2.621, 7.397, 7.025], [9.435, 9.115, 0.732], [7.076, 2.091, 2.638], [11.098, 1.738, 7.302], [6.679, 11.129, 6.372], [4.926, 6.142, 8.004], [4.542, 7.074, 2.733], [8.242, 9.288, 5.651], [1.366, 1.792, 3.604], [4.029, 10.479, 2.092], [0.22, 10.989, 4.646], [0.64, 6.347, 3.236], [1.655, 3.108, 6.096], [10.237, 4.426, 3.112], [8.582, 2.616, 6.974], [2.555, 5.646, 8.894], [2.096, 8.072, 4.453], [2.106, 1.406, 7.96], [7.944, 11.421, 4.05], [6.713, 7.51, 4.226], [0.334, 8.445, 8.88], [11.327, 8.764, 2.713], [1.97, 10.314, 6.93], [9.472, 7.725, 9.985], [3.472, 3.212, 4.199], [11.388, 7.759, 5.759], [10.608, 5.055, 5.665], [0.066, 5.944, 9.744], [0.808, 3.709, 8.5], [3.021, 5.991, 0.793], [2.877, 11.245, 11.342], [4.852, 9.304, 4.243], [3.425, 10.864, 8.842], [6.272, 2.247, 5.81], [3.718, 8.127, 9.182], [10.231, 2.494, 4.96], [4.532, 8.277, 0.484], [4.085, 4.004, 6.675], [3.37, 1.515, 1.951], [1.84, 4.144, 10.809], [9.301, 0.207, 6.244], [7.075, 8.527, 11.025], [8.197, 4.046, 4.824], [9.854, 6.748, 1.873], [5.402, 10.646, 10.493], [2.244, 8.141, 1.903], [5.38, 3.735, 8.996], [4.185, 0.582, 6.579], [5.396, 0.376, 3.887], [6.893, 1.915, 10.499]], "Si": [[8.178, 8.077, 4.579], [5.649, 2.237, 9.482], [10.941, 5.642, 2.32], [5.259, 4.61, 7.614], [2.623, 2.586, 2.952], [9.834, 4.046, 4.635], [5.761, 0.957, 6.66], [8.663, 8.922, 10.732], [2.879, 0.093, 7.439], [1.043, 2.518, 7.463], [10.325, 6.626, 6.119], [3.604, 7.376, 1.433], [8.066, 10.878, 5.561], [1.343, 0.16, 3.743], [2.771, 6.97, 5.463], [9.821, 1.736, 6.341], [2.914, 3.941, 5.542], [7.44, 3.379, 6.085], [4.264, 10.694, 3.713], [1.253, 4.888, 9.49], [5.145, 7.717, 4.085], [3.475, 6.8, 8.303], [1.176, 7.865, 3.087], [4.015, 0.009, 10.224], [2.871, 0.02, 1.478], [6.808, 0.55, 3.056], [9.858, 8.366, 2.085], [1.885, 4.816, 0.821], [10.743, 7.25, 9.077]], "Zn": [[2.008, 9.096, 8.514], [5.34, 8.426, 10.155], [6.966, 1.89, 0.862], [0.52, 9.53, 5.787], [7.187, 11.379, 9.924], [5.905, 9.677, 0.918]]}}, "run_times": ["melt and quench on the learned potential PET-MAD-S 1.6, 6 runs (99 atoms): 3,262 to 10,519 s each on 4 vCPUs (AMD EPYC, Intel Xeon).", "r²SCAN+rVV10 relaxation in VASP, 6 runs (99 atoms): 401 to 2,779 s each on 16 vCPUs (AMD EPYC, Intel Xeon).", "r²SCAN response to a field in VASP, 4 runs (99 atoms): 768 to 1,170 s each on 16 vCPUs (Intel Xeon).", "r²SCAN response to a field in VASP (again, by damped steps, as the Born charges had missed their sum rule), 2 runs (99 atoms): 854 to 1,179 s each on 16 vCPUs (AMD EPYC).", "r²SCAN+rVV10 force constants in VASP, 4 runs (99 atoms): 790 to 1,232 s each on 16 vCPUs (AMD EPYC, Intel Xeon).", "r²SCAN+rVV10 elastic constants in VASP, 6 runs (99 atoms): 1,498 to 4,752 s each on 16 vCPUs (AMD EPYC, Intel Xeon).", "HSE06 levels in VASP, 4 runs (99 atoms): 138 to 166 s each on 16 vCPUs (AMD EPYC, Intel Xeon).", "r²SCAN optical spectrum in VASP, 4 runs (99 atoms): 443 to 949 s each on 16 vCPUs (AMD EPYC, Intel Xeon)."]}